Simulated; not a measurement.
{"formula": "Rh3TlSnS2", "space_group": "R-3m", "property": "spin–orbit splittings at the band edges", "method": {"name": "r²SCAN with spin–orbit coupling", "program": "dft", "known_error": "In our tests on 11 semiconductors with no atom heavier than tellurium, r²SCAN's split-off energies were typically 5% under the measured ones (in Carrier and Wei, arXiv:cond-mat/0403409), while its gaps are usually too narrow, and its spin splittings have had only one test against measurement (Sakano et al., arXiv:1205.3005)."}, "notes": ["The bands, and so the gap, were made self-consistent with spin–orbit coupling, with no atom moved.", "The crystal has an inversion, which with time reversal keeps every level twofold, so no band's spins are split.", "Coordinates of k are in the reciprocal axes of the conventional cell.", "The remaining notes are on the crystal's structure and ground state.", "The ground state's two gaps alone don't show whether spin–orbit coupling has inverted the bands.", "With spin–orbit coupling a gap in r²SCAN is usually too narrow, unless the bands are inverted, so it needn't be nearer the real one than the gap without."], "caution": "Some of these results are doubtful; see the notes after them.", "values": {"r²SCAN_gap_without_the_coupling_eV": 0.18, "r²SCAN_gap_with_the_coupling_eV": 0.06, "valence_top_at": "zone-boundary point k = (0, 0, 1.5)", "conduction_bottom_at": "near k = (0.35, 0.35, 0)", "valence_spin_splitting_meV": 0, "valence_spin_splitting_coefficient_α_eV_Å": 0, "conduction_spin_splitting_meV": 0, "conduction_spin_splitting_coefficient_α_eV_Å": 0}, "structure": {"cell": {"a": 5.637, "c": 13.892}, "sites": [["Rh", "9d", 0.5, 0, 0.5], ["Tl", "3a", 0, 0, 0], ["Sn", "3b", 0, 0, 0.5], ["S", "6c", 0, 0, 0.2838]], "relaxed_in": "r²SCAN", "starting_structure": "a calculated one, made by putting other elements into a structure from the Materials Project or the Crystallography Open Database and relaxing it with the learned potential PET-OMat"}, "ground_state": {"method": "r²SCAN", "program": "dft", "energy_above_hull_meV_per_atom": 0, "magnetic_order": "none"}, "notes_on_the_results": {"notes": ["In so narrow a gap the coupling may have inverted the bands, which this calculation doesn't check.", "Without the coupling, neither edge is a threefold level that lies clear of the other bands, so no split-off energy is given.", "The remaining notes are on the crystal's structure and ground state.", "In r²SCAN, a gap as narrow as this crystal's is often half the real one, or less."]}, "run_times": {"this_property": ["r²SCAN+SOC single point with band energies (7 atoms, 5×5×5 k-mesh, with a search for the band edges over many further k-points): 9 s on 16 vCPUs (Intel Xeon)."]}}